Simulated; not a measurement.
{"formula": "Ag4V2O7", "space_group": "Pbca", "property": "a calculation that gave no result", "of": "relaxed structure and ground state", "method": {"name": "optB86b-vdW", "program": "VASP 6.6.1", "in_general": "The crystal is relaxed with density functional theory in VASP, a plane-wave PAW code, using optB86b-vdW, a nonlocal van der Waals functional, with spin. DFT starts from a learned potential's guess (PET-MAD or PET-OMat) where that lies near the starting structure, and from the starting structure too where the guess goes far. A few collinear magnetic orders are tried wherever a moment survives, and the relaxation keeps the starting symmetry unless such an order lowers it. All this is at 0 K, for perfectly ordered crystals, without zero-point energy, spin–orbit coupling or a Hubbard U. VASP gives the energies, forces and stresses, and our own optimiser moves the atoms and the cell, with the stress corrected for the finite cutoff."}, "notes": ["Its times may leave out other runs that it had begun."], "structure": {"relaxed_in": null, "starting_structure": "a measured one from the Crystallography Open Database", "before_relaxation": {"space_group": "Pbca", "cell": {"a": 10.89, "b": 13.925, "c": 18.82}, "sites": [["Ag", "8c", 0.0009, 0.1409, 0.0898], ["Ag", "8c", 0.0018, 0.6235, 0.9165], ["Ag", "8c", 0.0091, 0.1146, 0.4176], ["Ag", "8c", 0.009, 0.1303, 0.9141], ["Ag", "8c", 0.2228, 0.1011, 0.6733], ["Ag", "8c", 0.2485, 0.1221, 0.3294], ["Ag", "8c", 0.2493, 0.1295, 0.8355], ["Ag", "8c", 0.2488, 0.1576, 0.161], ["V", "8c", 0.0142, 0.7493, 0.743], ["V", "8c", 0.0174, 0.0166, 0.2421], ["V", "8c", 0.2451, 0.0032, 0.9981], ["V", "8c", 0.2446, 0.7291, 0.5012], ["O", "8c", 0.01, 0.0818, 0.7089], ["O", "8c", 0.032, 0.622, 0.2105], ["O", "8c", 0.065, 0.5067, 0.3347], ["O", "8c", 0.085, 0.74, 0.324], ["O", "8c", 0.095, 0.6945, 0.6786], ["O", "8c", 0.127, 0.6926, 0.0009], ["O", "8c", 0.132, 0.0846, 0.0049], ["O", "8c", 0.144, 0.2381, 0.7584], ["O", "8c", 0.159, 0.5031, 0.0694], ["O", "8c", 0.168, 0.232, 0.4251], ["O", "8c", 0.168, 0.6114, 0.5003], ["O", "8c", 0.172, 0.0289, 0.2271], ["O", "8c", 0.172, 0.2333, 0.5783], ["O", "8c", 0.179, 0.5078, 0.9175]]}}, "notes_on_the_results": {"notes": ["VASP was stopped at our time limit for one cycle."]}, "run_times": {"this_calculation": ["The learned potential PET-OMat, first guess at the structure, which DFT may not use (208 atoms): 1.9 min on 4 vCPUs (AMD EPYC).", "VASP, optB86b-vdW single point, 2 runs (208 atoms, 2 k-points, spin-polarised, light settings): 2.9 to 6.7 h each on 32 vCPUs.", "The learned potential PET-OMat, finite-difference Hessian to precondition DFT's relaxation, 2 runs (208 atoms): 76 s to 2.1 min each on 4 vCPUs (AMD EPYC).", "VASP, optB86b-vdW relaxation, unfinished, 3 runs (208 atoms, 2 k-points): 3.7 to 10 h each on 32 vCPUs, summing to 18 h.", "VASP, check of an input that wasn't run, unfinished: 2 s on 32 vCPUs (Intel Xeon).", "Together these used 881 vCPU-hours."]}}